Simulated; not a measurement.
{"formula": "Co2ZnGa", "space_group": "P4/mmm", "property": "Bader charges", "method": {"name": "r²SCAN, with Bader's analysis of the density", "program": "our DFT code", "known_error": "In our tests on over 100 crystals, our DFT code's and VASP's mean charges of an element differed by 0.01 e in the median, and by about 0.3 e at most, in perchlorates, where our DFT code's match a calculation with all the electrons."}, "notes": ["A Bader charge is not an oxidation state: in a salt it's usually smaller, and in an alloy it also counts how the atoms share the space.", "Our own script averages the atoms' charges, and gives any maximum of the density on a bond between two like atoms of a non-metal or metalloid to those atoms.", "Electrons between the atoms, as in an electride, count as an atom's unless the density has a maximum there.", "The remaining notes are on the crystal's structure and ground state.", "r²SCAN puts the magnetic metals Cr, Fe and Co too low in energy beside many of their compounds, so one that has been made can seem unstable, most of all where that element is among its competing phases.", "r²SCAN can give a metal moments that are too large, or that the real one lacks, and can choose the wrong order."], "caution": "The crystal's structure or ground state is in some doubt; see the notes after the results.", "values": {"mean_charges_e": {"Co": -0.21, "Zn": 0.16, "Ga": 0.26}, "mean_basin_volumes_Å3": {"Co": 12.0, "Zn": 11.4, "Ga": 11.6}}, "structure": {"cell": {"a": 2.896, "c": 5.623}, "sites": [["Co", "2g", 0, 0, 0.2548], ["Zn", "1c", 0.5, 0.5, 0], ["Ga", "1d", 0.5, 0.5, 0.5]], "relaxed_in": "r²SCAN", "starting_structure": "a calculated one from the Open Quantum Materials Database"}, "ground_state": {"method": "r²SCAN", "program": "our DFT code", "energy_above_hull_meV_per_atom": 62, "magnetic_order": "antiferromagnetic"}, "notes_on_the_results": {"notes": ["The remaining notes are on the crystal's structure and ground state.", "Another structure of this formula, one from the Materials Project in space group I4/mmm, lies 13 meV per atom below the crystal.", "In its magnetic order, a distortion strains the crystal by up to 3.0%, which is averaged out in the structure that is given."]}, "run_times": {"this_property": ["Our DFT code, r²SCAN single point with Bader charges (8 atoms, 2,304 k-points, spin-polarised): 92 s on 16 vCPUs (AMD EPYC)."]}}